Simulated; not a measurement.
{"formula": "SrBi2Nb2O9", "space_group": "Cmc2_1", "property": "Seebeck coefficient against doping and temperature", "of": {"carriers": "holes"}, "method": {"name": "Boltzmann equation at a constant relaxation time, on HSE06's bands with spin–orbit coupling, as our own script fitted them to its levels and r²SCAN's", "program": "The DFT code and BoltzTraP2 26.3.1", "known_error": "In our only tests with gaps over 1 eV in r²SCAN, on three oxides and TiCoSb, whose gaps reach 2.2 eV, it fell short of all 14 measured coefficients, typically by a third."}, "notes": ["BoltzTraP2 interpolated the bands from 202 k-points that symmetry leaves distinct, and misses further points near the edges by about 2 meV.", "Each mass is that of one parabolic band with as many holes and the same conductivity or Seebeck coefficient.", "The values without an axis are for grains of all orientations side by side.", "While one sign of carrier conducts, the coefficient depends on how the relaxation time changes with energy, and not on its length. The second set of values has scattering in proportion to the density of states, which in doped crystals missed measurements by more, nearly always falling short, and sometimes had the wrong sign.", "Doping only moves the Fermi level in the static crystal's bands, which is crude at 10²¹ per cm³. Phonon drag and polarons are left out, and whether the crystal can be so doped or so heated isn't calculated."], "caution": "Some of these results are doubtful; see the notes after them.", "values": {"net_doping_per_cm3": [1e+18, 1e+19, 1e+20, 1e+21], "seebeck_coefficient_microvolt_per_K": {"300 K": [763, 564, 367, 176], "600 K": [817, 618, 420, 221], "900 K": [840, 641, 443, 243]}, "seebeck_coefficient_with_scattering_by_density_of_states_microvolt_per_K": {"300 K": [704, 507, 314, 158], "600 K": [812, 614, 417, 226], "900 K": [843, 644, 446, 248]}, "seebeck_coefficient_by_axis_microvolt_per_K": {"a": {"300 K": [733, 535, 338, 148], "600 K": [785, 587, 388, 189], "900 K": [819, 621, 422, 224]}, "b": {"300 K": [768, 570, 373, 179], "600 K": [821, 623, 424, 225], "900 K": [843, 645, 446, 246]}, "c": {"300 K": [768, 570, 373, 184], "600 K": [821, 623, 424, 224], "900 K": [841, 643, 444, 244]}}, "conductivity_over_relaxation_time_1e18_per_ohm_m_s": {"300 K": [0.0067, 0.067, 0.67, 6.3], "600 K": [0.0056, 0.056, 0.56, 5.4], "900 K": [0.0049, 0.049, 0.49, 4.8]}, "conductivity_over_relaxation_time_by_axis_1e18_per_ohm_m_s": {"a": {"300 K": [0.0032, 0.032, 0.31, 2.7], "600 K": [0.0021, 0.021, 0.2, 1.8], "900 K": [0.0016, 0.016, 0.16, 1.5]}, "b": {"300 K": [0.0084, 0.084, 0.83, 8.0], "600 K": [0.0073, 0.073, 0.72, 7.0], "900 K": [0.0065, 0.065, 0.65, 6.3]}, "c": {"300 K": [0.0086, 0.086, 0.85, 8.1], "600 K": [0.0075, 0.075, 0.75, 7.3], "900 K": [0.0067, 0.067, 0.67, 6.5]}}, "fermi_level_below_the_valence_band_top_eV": {"300 K": [-0.16, -0.1, -0.04, 0.03], "600 K": [-0.38, -0.26, -0.14, -0.01], "900 K": [-0.61, -0.44, -0.26, -0.07]}, "conductivity_mass_in_electron_masses": {"300 K": [4.2, 4.2, 4.2, 4.5], "600 K": [5.0, 5.0, 5.0, 5.2], "900 K": [5.7, 5.7, 5.7, 5.9]}, "seebeck_mass_in_electron_masses": {"300 K": [8.0, 8.1, 8.1, 7.8], "600 K": [6.1, 6.1, 6.1, 5.7], "900 K": [4.9, 4.9, 4.8, 4.6]}, "highest_power_factor_over_relaxation_time_1e10_W_per_m_K2_s": {"300 K": 19, "600 K": 26, "900 K": 28}, "doping_at_that_power_factor_per_cm3": {"300 K": 1e+21, "600 K": 1e+21, "900 K": 1e+21}, "seebeck_coefficient_at_that_power_factor_microvolt_per_K": {"300 K": 176, "600 K": 221, "900 K": 243}, "gap_of_these_bands_eV": 3.67}, "structure": {"cell": {"a": 24.981, "b": 5.573, "c": 5.591}, "sites": [["Sr", "4a", 0, 0.25, 0], ["Bi", "8b", 0.1998, 0.2188, 0.078], ["Nb", "8b", 0.0835, 0.2504, 0.4966], ["O", "4a", 0, 0.297, 0.4636], ["O", "8b", 0.0675, 0.0188, 0.7378], ["O", "8b", 0.0847, 0.4754, 0.1987], ["O", "8b", 0.1567, 0.1833, 0.4613], ["O", "8b", 0.2501, 0.479, 0.2829]], "relaxed_in": "r²SCAN", "starting_structure": "a calculated one from the Materials Project"}, "ground_state": {"method": "r²SCAN", "program": "dft", "energy_above_hull_meV_per_atom": 0, "magnetic_order": "none"}, "notes_on_the_results": {"notes": ["The bands are r²SCAN's, corrected by a fit to HSE06's own levels at 48 k-points. Near the edges the fit misses a point that is left out of it by about 19 meV, on average.", "The bands have a gap of 3.67 eV, against a gap of 2.84 eV in r²SCAN with spin–orbit coupling.", "Within 0.3 eV of their top, the valence bands have maxima at the zone-boundary point k = (1, 0, 0) (one valley), at a point near k = (0.01, 0.49, 0.36) (2 valleys, 0.01 eV lower), at the zone-boundary point k = (0.5, 0.5, 0.5) (one valley, 0.03 eV lower), at a point near k = (0, 0.5, 0.42) (2 valleys, in one spin–orbit branch, 0.05 eV lower) and further off at other points. Here k is in the reciprocal axes of the conventional cell. Near the valence band's top the fit misses one of HSE06's own levels by 84 meV, so a valley there may be only the fit's, and the holes' masses and coefficients may be well off. Valleys with a barrier of under 15 meV between them count as one. Where the coupling parts the spins, a valley that is named for a point may lie beside it.", "The highest power factor is sought among the dopings of 10¹⁷ to 10²¹ per cm³ that give the coefficient the carriers' own sign, and leave the Fermi level within 0.5 eV of the gap. At 300, 600 and 900 K it is still rising at one of those limits.", "The remaining notes are on the crystal's structure and ground state.", "Without spin–orbit coupling, a wide gap in r²SCAN of an oxide of Bi is typically within about 10% of the measured edge of absorption."]}, "run_times": {"this_property": ["r²SCAN+SOC single point with band energies, 7 runs (28 atoms, 36 k-points): from 51 s (bands at 27 k-points) to 86 s (bands at 51 k-points) on 16 vCPUs, summing to 7.5 min.", "Gaussian-process model of a hybrid's correction to the bands, 4 runs: 1 to 4 s each on 4 vCPUs (AMD EPYC), summing to 10 s.", "HSE06+SOC single point with band energies, 7 runs (28 atoms, 15 k-points, bands at 6 k-points, light settings): 2.2 to 2.8 min each on 32 vCPUs (AMD EPYC), summing to 17 min.", "BoltzTraP2, band interpolation and Boltzmann transport (28 atoms, 44 bands, 202 irreducible k-points): 10 s on 4 vCPUs (AMD EPYC).", "BoltzTraP2, band interpolation and search for valleys (28 atoms, 44 bands, 202 irreducible k-points): 4 s on 4 vCPUs (AMD EPYC).", "Together these used 11 vCPU-hours."]}}